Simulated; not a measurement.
{"formula": "MnPd5Au2", "space_group": "Pbam", "property": "Mössbauer parameters", "of": {"nucleus": "197Au"}, "method": {"name": "r²SCAN", "program": "dft", "known_error": "Those of linear gold(I) were 11 to 38% too small, and those of square-planar gold(III) up to 1.9 mm/s off, most of all where the measured one is near zero. These runs use the DFT code's usual PAW data, as the ground state did."}, "notes": ["The hyperfine field rests on the calculated magnetic order, leaves out its orbital and dipolar parts, which can be as large, and isn't given as a value. It has hardly been tested at this nucleus, and may be several times off.", "Spin–orbit coupling is left out, which can move the gradients at and beside Au. In our tests it moved some heavy elements' by next to nothing, and Bi's in Bi₂Se₃ by over half.", "The gradients are those of the magnetic state, whose order, uneven filling of the orbitals or slight distortion can give a site a gradient or an asymmetry that the structure's symmetry forbids.", "The remaining notes are on the crystal's structure and ground state.", "r²SCAN can give a metal moments that are too large, or that the real one lacks, and can choose the wrong order."], "structure": {"cell": {"a": 5.584, "b": 11.154, "c": 3.987}, "sites": [["Mn", "2a", 0, 0, 0], ["Pd", "2c", 0, 0.5, 0], ["Pd", "4g", 0.006, 0.2471, 0], ["Pd", "4h", 0.2421, 0.8778, 0.5], ["Au", "4h", 0.2443, 0.6257, 0.5]], "relaxed_in": "r²SCAN", "starting_structure": "a guess, made by putting other elements into another crystal's structure, and relaxing or resizing it with learned potentials"}, "values": {"sites": {"Au": {"isomer_shift_mm_per_s": null, "quadrupole_splitting_mm_per_s": -0.46, "Vzz_1e21_V_per_m2": -4.27, "asymmetry": 0.21, "Vzz_axis": "at 50° to its shortest bond (to Pd)", "contact_hyperfine_field_T": null}}}, "ground_state": {"method": "r²SCAN", "program": "dft", "energy_above_hull_meV_per_atom": 0, "magnetic_order": "antiferromagnetic"}, "notes_on_the_results": {"notes": ["The parameters are for atoms at rest. Velocities are for the γ ray of 77.3 keV. The splitting has the sign of eQVzz, for the ground level's tabulated quadrupole moment Q of +547 mb (Stone, IAEA, INDC(NDS)-0833, 2021).", "At Au the isomer shift comes out as +1.63 mm/s.", "At Au the calculation gives a contact hyperfine field of size 48.3 T.", "By Löwdin's projections in the DFT code, Au's d orbitals hold 9.71 electrons, and dxy + dx²−y² − (dxz + dyz)/2 − dz² is 0.00, with z along the axis of Vzz. These counts move charge from anions to cations, so they compare only between sites with like neighbours, and to about 0.03 electron. A positive imbalance makes Vzz more positive, but uneven p orbitals, which aren't counted, often outweigh it.", "The isomer shift is against a source in Pt, from the density at the nucleus by a straight line that is fitted to the measured shifts of 12 sites. It misses those by nearly a fifth of their range, so the shift isn't given as a value."]}, "run_times": {"this_property": ["r²SCAN single point with electric field gradients (16 atoms, 704 k-points, spin-polarised): 4.2 min on 16 vCPUs (Intel Xeon).", "r²SCAN single point with electric field gradients on a coarser k-mesh as a check (16 atoms, 378 k-points, spin-polarised): 2.2 min on 16 vCPUs (Intel Xeon).", "r²SCAN single point (16 atoms, 378 k-points, spin-polarised): 2.8 min on 16 vCPUs (Intel Xeon).", "Together these used 2.4 vCPU-hours."]}}